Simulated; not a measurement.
{"formula": "U4Re7Si6", "space_group": "Im-3m", "property": "electron–phonon coupling and superconductivity", "method": {"name": "An attempt at harmonic phonons and their coupling to the electrons by linear response in r²SCAN, without spin–orbit coupling, and then at the isotropic Eliashberg equations, with an assumed μ* of 0.13, the conventional value (arXiv:cond-mat/9604124), which we take at the phonons' root mean square energy", "program": "dft", "known_error": "In our tests on 39 superconductors it gave 0.3 to 5.5 times the measured transition temperature, and typically 1.3 times, on 20 its λ was typically 1.5 times the value inferred from experiment, and a few metals that hardly superconduct, or don't, got transitions of up to 12 K, but no crystal in those tests has f electrons among its bands. None of those had U or a heavier element."}, "notes": ["The remaining notes are on the crystal's structure and ground state.", "A partly filled 5f shell has several states in r²SCAN, and a calculation can end in one that is up to 0.1 eV per atom above the lowest, with another gap and another ranking of the magnetic orders. In our tests, r²SCAN's volumes for metals with moments on uranium ran from 4% too small to 7% too large.", "DFT can miss strong correlation in the 5f bands of uranium, so the real states at the Fermi level may be quite different.", "r²SCAN can give a metal moments that are too large, or that the real one lacks, and can choose the wrong order."], "caution": "The crystal's structure or ground state is in some doubt; see the notes after the results.", "structure": {"cell": {"a": 8.224}, "sites": [["U", "8c", 0.25, 0.25, 0.25], ["Re", "2a", 0, 0, 0], ["Re", "12d", 0.25, 0, 0.5], ["Si", "12e", 0.3115, 0, 0]], "relaxed_in": "r²SCAN", "starting_structure": "a measured one from the Crystallography Open Database"}, "values": {"electron_phonon_coupling_lambda": null, "superconducting_temperature_K": null}, "ground_state": {"method": "r²SCAN", "program": "dft", "energy_above_hull_meV_per_atom": 0, "magnetic_order": "ferromagnetic"}, "notes_on_the_results": {"notes": ["No value is given. The ground state has moments, which a run in PBEsol didn't keep, and this calculation is of the crystal without them.", "Its Fermi surface has features that are too fine for the mesh. There were 3 runs, in which the phonons' mesh, the k-points and the Fermi surface's mesh stood for supercells of the following widths. At 14, 28 and 85 Å, the Fermi surface wasn't well resolved, and λ was 0.34. At 14, 28 and 114 Å, the same happened. At 14, 28 and 157 Å, the same happened. No larger mesh was tried, by our limits on a calculation's memory and time. The run for the linear response has 2.9 times as many states at the Fermi level as the ground state's, so its coupling could be that of another state. Relaxed again, its volume is 0.3% smaller. The run's numbers follow all the same. They may be far off.", "The DFT code relaxed the crystal again in r²SCAN, where its volume is 0.3% smaller. Linear response gave its harmonic phonons and their coupling to the electrons, on a mesh that stands for a supercell 14 Å wide. The electrons' smearing of 0.4 eV, with which the phonons were calculated, can hide a weak charge-density wave. For the sums over the Fermi surface, the phonons and their coupling were interpolated onto a much denser mesh.", "Coupling: λ = 0.34, with 1.51 states per eV per atom at r²SCAN's Fermi level. The density of states is averaged over much less than 0.1 eV, and a mean over that range differs from it. The phonons that couple have a logarithmic mean of 17.8 meV and a root mean square of 23.9 meV, so λ⟨ω²⟩ = 195 meV². That product goes inversely as the mass of the atoms that move, so it weighs light atoms most, and compares the strength of scattering only between crystals of like masses. The highest phonon is 47.0 meV.", "Phonons under 16.7 meV give half of λ. By wavevector, the 47% of the zone that couples most strongly gives half. The three lowest of the 51 branches give 9%. By the atoms that move, U gives 0.12, Re gives 0.15 and Si gives 0.07.", "Transition: the isotropic Eliashberg equations give none down to 0.1 K with an assumed repulsion of μ* = 0.13, and 0.26 K with 0.10. The anisotropic equations, which let the gap vary over the Fermi surface as it can in a clean crystal, and follow the density of states away from the Fermi level, give 0.13 K.", "The coupling makes the electrons 1 + λ = 1.34 times as heavy, and with that their heat capacity over the temperature is γ = 80.90 mJ/(mol K²) per formula unit. The bands alone give a plasma energy of E = 2.1 eV and a Fermi speed of v = 0.14 × 10⁶ m/s, in the mean over directions. With no isotropic transition, no gap, penetration depth or coherence length is given.", "With an eighth of the points on the mesh for the Fermi surface, λ comes out within 1%. The density of states on the mesh for the Fermi surface is 11% below the converged one, so λ is probably about as much too low. The figure that is given for the states at the Fermi level is the converged one, and not the mesh's. These numbers are from the run at 14, 28 and 157 Å.", "The Fermi level lies on a narrow peak, where the density of states is 96% above its mean over about 0.2 eV either way. The smeared phonons don't feel that peak, and scattering would wash it out, so λ may be too high. r²SCAN treats the f electrons of U as ordinary band electrons, which is wrong where they are nearly localised. Their repulsion, which is left out, makes them heavier, and can break pairs or bind them without phonons, so the real heat capacity and transition may be quite different. Spin–orbit coupling is left out, which may matter with U and Re.", "The remaining notes are on the crystal's structure and ground state.", "The ground state's moments on uranium are the spins alone, without the orbital moments that spin–orbit coupling brings. The real moments on uranium, and their order, may be quite different, and in many such metals they vanish.", "Spin–orbit coupling takes the ground state's density of states at the Fermi level from 0.51 to 0.61 per eV per atom.", "Spin–orbit coupling takes the ground state's largest spin moment from 0.75 to 0.51 μB."]}, "run_times": {"this_property": ["r²SCAN single point, 2 runs (17 atoms): 12 s (32 k-points) and 21 s (7×7×7 k-mesh) on 4 vCPUs (AMD EPYC).", "r²SCAN relaxation (17 atoms, 6×6×6 k-mesh, 5 steps): 22 s on 16 vCPUs (AMD EPYC).", "r²SCAN DFPT electron–phonon coupling with its ground state, Boltzmann resistivity and Eliashberg equations, 3 runs (17 atoms, 4×4×4 k-mesh, 2×2×2 q-mesh): from 36 min (16×16×16 fine k- and q-mesh) to 40 min (22×22×22 fine k- and q-mesh) on 60 vCPUs (Intel Xeon), summing to 1.9 h.", "Together these used 114 vCPU-hours."]}}